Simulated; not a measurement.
{"formula": "Cu2GaAsSe4", "space_group": "I-42m", "property": "effective masses", "method": {"name": "r²SCAN without spin–orbit coupling or phonons, as the bare bands' conductivity masses, averaged over each edge's carriers at 300 K", "program": "The DFT code and BoltzTraP2 26.3.1"}, "notes": ["A carrier's mass is the harmonic mean over directions.", "The distance to the next band is the least at one k-point, among the states within 0.1 eV of the edge.", "Coordinates of k are in the reciprocal axes of the conventional cell.", "The remaining notes are on the crystal's structure and ground state.", "r²SCAN puts Cu's and Ag's filled d levels too high, so such a compound's gap is typically 0.6 to 1.1 eV too narrow, and can close."], "caution": "Some of these results are doubtful; see the notes after them.", "values": {"electron_mass_mₑ": 0.52, "electron_masses_by_direction_mₑ": {"in the ab plane": 0.37, "along c": 3.5}, "electron_density_of_states_mass_mₑ": 0.75, "effective_density_of_conduction_states_at_300_K_per_cm3": 1.6e+19, "conduction_bottom_at": "zone-boundary point k = (0, 0, 1)", "distance_to_the_next_conduction_band_eV": 0.8, "hole_mass_mₑ": 0.71, "hole_masses_by_direction_mₑ": {"in the ab plane": 0.54, "along c": 2.0}, "hole_density_of_states_mass_mₑ": 1.8, "effective_density_of_valence_states_at_300_K_per_cm3": 6.2e+19, "valence_top_at": "zone-boundary point k = (0.5, 0, 0.5)", "distance_to_the_next_valence_band_eV": 0.7}, "structure": {"cell": {"a": 5.71, "c": 11.322}, "sites": [["Cu", "4d", 0, 0.5, 0.25], ["Ga", "2a", 0, 0, 0], ["As", "2b", 0, 0, 0.5], ["Se", "8i", 0.2347, 0.2347, 0.1351]], "relaxed_in": "r²SCAN", "starting_structure": "a calculated one from the Alexandria database"}, "ground_state": {"method": "r²SCAN", "program": "dft", "energy_above_hull_meV_per_atom": 114, "magnetic_order": "none"}, "notes_on_the_results": {"notes": ["The gap of these bands, 0.12 eV, is well under HSE06's with spin–orbit coupling, 0.48, so their edges may be other states than the real ones, or have other shapes."], "on_the_method": {"known_error": "These bands' gap is far from HSE06's, which our tests don't cover, and a light band's mass can then be off by a factor of two or more."}}, "run_times": {"this_property": ["r²SCAN single point with band energies, 2 runs (8 atoms, 147 k-points): 15 s (bands at 38 k-points) and 30 s (bands at 130 k-points) on 4 vCPUs (AMD EPYC).", "r²SCAN single point with band energies, 4 runs (8 atoms, 147 k-points): from 15 s (bands at 254 k-points) to 28 s (bands at 320 k-points) on 16 vCPUs (AMD EPYC), summing to 81 s.", "BoltzTraP2, band interpolation and Boltzmann transport (8 atoms, 4 bands, 590 irreducible k-points): 18 s on 4 vCPUs (AMD EPYC).", "Together these used 26 vCPU-minutes."]}}